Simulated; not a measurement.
{"formula": "BaRhPtIn2", "space_group": "P4/nmm", "property": "relaxed structure and formation energy", "method": {"name": "r²SCAN", "program": "our DFT code", "known_error": "On alloys and other crystals with few anions or none in our tests, it missed measured formation enthalpies by 0.05 eV per atom and volumes by 1.5% on average. Its competing phases and elements may have used any of our builds. Put on one zero, their energies agreed within 0.13 meV per atom in nine of ten, but about one magnetic run in fifty ended in another state."}, "notes": ["A learned potential took the relaxation's first steps, and DFT finished it. No distortion of lower symmetry was looked for, except any that an order of spins or orbitals brings, so the crystal may be unstable against one.", "The values with spin–orbit coupling rest on a further run, with no atom moved. All the others leave it out. In our tests on six compounds, our DFT code and VASP differed by 0.01 eV per atom on average in the coupling's effect on the formation energy.", "The hull is built from a list of measured and predicted phases of these elements, in the same method. Most of those were relaxed by a learned potential and then loosely by DFT, which in a few left the potential's cell as it was.", "In our tests the cohesive energies of 22 transition metals missed by 0.4 eV per atom on average, and a compound carries its elements' errors in proportion.", "The states at the Fermi level are averaged over about 0.1 eV.", "A label such as In1 counts that element's sites, in the structure's order.", "The formation energy is relative to bcc Ba, fcc Rh, fcc Pt and tetragonal In.", "Our list of phases has no other structure of this formula, so none was compared."], "values": {"formation_energy_eV_per_atom": -0.675, "energy_above_hull_meV_per_atom": 27, "cohesive_energy_eV_per_atom": 4.27, "band_gap_eV": 0.0, "states_at_fermi_level_per_eV_per_atom": 0.45, "unenhanced_sommerfeld_coefficient_mJ_per_K2_per_mol_of_atoms": 1.06, "density_g_per_cm3": 9.21, "volume_Å3_per_atom": 23.99, "magnetic_order": "none", "formation_energy_with_spin_orbit_eV_per_atom": -0.66, "band_gap_with_spin_orbit_eV": 0.0, "states_at_fermi_level_with_spin_orbit_per_eV_per_atom": 0.44, "dimensions_of_bonding": 3, "is_polar": false, "nearest_neighbours_Å": {"Rh–In": 2.67, "Pt–In": 2.74, "Ba–Rh": 3.46}, "neighbours": {"Ba": "4 Rh at 3.46 Å, 9 In (4 at 3.56, 4 at 3.73 and 1 at 3.80 Å) and 4 Pt at 3.63 Å", "Rh": "4 In at 2.67 Å, 4 Rh at 3.32 Å and 4 Ba at 3.46 Å", "Pt": "5 In (1 at 2.74 and 4 at 2.75 Å) and 4 Ba at 3.63 Å", "In1": "4 Pt at 2.75 Å, 4 In at 3.32 Å and 4 Ba at 3.73 Å [distorted cuboctahedron]", "In2": "4 Rh at 2.67 Å, 1 Pt at 2.74 Å and 5 Ba (4 at 3.56 and 1 at 3.80 Å)"}, "lowest_mixture_of_other_formulas": [{"formula": "BaPtIn", "space_group": "P2_13", "share_of_atoms": 0.6, "formation_energy_eV_per_atom": -0.826, "structure_is_from": "Alexandria"}, {"formula": "RhIn", "space_group": "Pm-3m", "share_of_atoms": 0.4, "formation_energy_eV_per_atom": -0.515, "structure_is_from": "the Materials Project"}], "energy_above_that_mixture_meV_per_atom": 27}, "structure": {"origin_choice": 2, "cell": {"a": 4.697, "c": 10.872}, "sites": [["Ba", "2c", 0.25, 0.25, 0.2331], ["Rh", "2a", 0.75, 0.25, 0], ["Pt", "2c", 0.25, 0.25, 0.6312], ["In", "2b", 0.75, 0.25, 0.5], ["In", "2c", 0.25, 0.25, 0.8835]], "relaxed_in": "r²SCAN", "before_relaxation": {"source": "a calculated one from the Open Quantum Materials Database", "space_group": "P4/nmm", "origin_choice": 2, "cell": {"a": 4.743, "c": 10.934}, "sites": [["Ba", "2c", 0.25, 0.25, 0.2333], ["Rh", "2a", 0.75, 0.25, 0], ["Pt", "2c", 0.25, 0.25, 0.6308], ["In", "2b", 0.75, 0.25, 0.5], ["In", "2c", 0.25, 0.25, 0.8823]]}}, "notes_on_the_results": {"notes": ["No lower state came from starting with parallel spins."]}, "run_times": {"relaxation_and_ground_state": ["The learned potential PET-MAD, first guess at the structure, which DFT may not use (10 atoms): 11 s on 4 vCPUs (Intel Xeon).", "Our DFT code, r²SCAN single point, 5 runs (10 atoms): from 11 s (128 k-points, light settings) to 20 s (384 k-points) on 4 vCPUs (AMD EPYC), summing to 83 s.", "Our DFT code, r²SCAN relaxation (10 atoms, 192 k-points, 5 steps): 10 s on 16 vCPUs (AMD EPYC).", "Our DFT code, r²SCAN single point with band energies (10 atoms, 196 k-points, bands at 93 k-points): 13 s on 16 vCPUs (AMD EPYC).", "Our DFT code, r²SCAN single point with density of states (10 atoms, 72 k-points, 576-point k-mesh for the density of states): 24 s on 4 vCPUs (AMD EPYC).", "Our DFT code, r²SCAN+SOC single point with density of states (10 atoms, 72 k-points, 576-point k-mesh for the density of states): 24 s on 16 vCPUs (AMD EPYC).", "Together these used 20 vCPU-minutes."]}}